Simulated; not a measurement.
{"formula": "RbMgNpBr6", "space_group": "P-31c", "property": "relaxed structure and formation energy", "method": {"name": "r²SCAN+rVV10", "program": "dft", "known_error": "On compounds of Pa to Cm in our tests, with or without rVV10, it missed over 50 measured formation enthalpies by 0.07 to 0.08 eV per atom and 147 volumes by 2.2% on average."}, "notes": ["A learned potential took the relaxation's first steps, and DFT finished it. No distortion of lower symmetry was looked for, except any that an order of spins or orbitals brings, so the crystal may be unstable against one.", "The values with spin–orbit coupling rest on a further run, with no atom moved and the spins started along c. All the others leave it out. With Pa to Cm we haven't tested the coupling's effect on the formation energy against measurement, and it can differ much between functionals and between programs.", "The hull is built from a list of measured and predicted phases of these elements, in the same method. Most of those were relaxed by a learned potential and then loosely by DFT, which in a few left the potential's cell as it was.", "In our tests the cohesive energies of Th to Cm missed by up to 1 eV per atom.", "The formation energy is relative to bcc Rb, hcp Mg, α-Np and solid Br₂.", "Our list of phases has no other structure of this formula, so none was compared.", "A partly filled 5f shell has several states in r²SCAN, and a calculation can end in one that is up to 0.1 eV per atom above the lowest, with another gap and another ranking of the magnetic orders.", "The moments on neptunium are the spins alone, without the orbital moment, which opposes the spin and is usually as large or larger. The real moments on neptunium, and their order, may be quite different, or they may vanish.", "Neptunium has no stable isotope, so this crystal is radioactive.", "With spin–orbit coupling a gap in r²SCAN+rVV10 is usually too narrow, so it needn't be nearer the real one than the gap without.", "r²SCAN+rVV10 can choose the wrong magnetic order, or give one to a crystal that really has none."], "caution": "Some of these results are doubtful; see the notes after them.", "structure": {"cell": {"a": 7.297, "c": 14.19}, "sites": [["Rb", "2b", 0, 0, 0], ["Mg", "2c", "1/3", "2/3", 0.25], ["Np", "2d", "2/3", "1/3", 0.25], ["Br", "12i", 0.0229, 0.3841, 0.139]], "relaxed_in": "r²SCAN+rVV10", "before_relaxation": {"source": "a calculated one from the Alexandria database", "space_group": "P-31c", "cell": {"a": 7.333, "c": 15.168}, "sites": [["Rb", "2b", 0, 0, 0], ["Mg", "2c", "1/3", "2/3", 0.25], ["Np", "2d", "2/3", "1/3", 0.25], ["Br", "12i", 0.0195, 0.3829, 0.1451]]}}, "values": {"formation_energy_eV_per_atom": -1.834, "energy_above_hull_meV_per_atom": 68, "cohesive_energy_eV_per_atom": 3.66, "band_gap_eV": 1.96, "gap_is_direct": false, "least_direct_gap_eV": 2.0, "density_g_per_cm3": 4.19, "volume_Å3_per_atom": 36.35, "magnetic_order": "ferromagnetic", "kind_of_order_is_decided_in_this_method": false, "net_moment_μB_per_formula_unit": 4.0, "formation_energy_with_spin_orbit_eV_per_atom": -1.805, "band_gap_with_spin_orbit_eV": 1.84, "dimensions_of_bonding": 3, "is_polar": false, "nearest_neighbours_Å": {"Mg–Br": 2.68, "Np–Br": 2.9, "Rb–Br": 3.36}, "neighbours": {"Rb": "6 Br at 3.36 Å [RbBr₆ octahedron]", "Mg": "6 Br at 2.68 Å [MgBr₆ octahedron, angles 86 to 97°]", "Np": "6 Br at 2.90 Å [NpBr₆ octahedron, angles 78 to 97°]", "Br": "1 Mg at 2.68 Å, 1 Np at 2.90 Å and 1 Rb at 3.36 Å"}, "lowest_mixture_of_other_formulas": [{"formula": "Rb2NpBr5", "space_group": "Pnma", "share_of_atoms": 0.444, "formation_energy_eV_per_atom": -2.021, "structure_is_by_analogy": true}, {"formula": "MgBr2", "space_group": "P-3m1", "share_of_atoms": 0.333, "formation_energy_eV_per_atom": -1.71, "structure_is_from": "the Materials Project"}, {"formula": "NpBr3", "space_group": "P6_3/m", "share_of_atoms": 0.222, "formation_energy_eV_per_atom": -1.952, "structure_is_from": "the Materials Project"}], "energy_above_that_mixture_meV_per_atom": 68}, "notes_on_the_results": {"notes": ["Through its 6 Br, Mg shares edges with 3 Np. Through its 6 Br, Np shares edges with 3 Mg. That count leaves out Rb.", "The magnetic order is undecided, since the lowest states are too close to rank with confidence. The spins lie 7.3 Å or more apart and hardly couple, so they would be paramagnetic at all but the lowest temperatures.", "The band gap is indirect, from Γ to a point near k = (0.67, −0.33, 0.44). Both edges of the gap belong to the majority spin. The least direct gap within one spin lies at Γ. r²SCAN puts the filled 5f levels of neptunium too high and the empty ones too low, so the real gap may be much wider than r²SCAN's, as it was by 1.5 to 2 eV in our tests of three dioxides. Here k is in the reciprocal axes of the conventional cell."]}, "run_times": {"relaxation_and_ground_state": ["The learned potential PET-OMat, first guess at the structure, which DFT may not use (18 atoms): 8 s on 4 vCPUs (Intel Xeon).", "r²SCAN+rVV10 single point, 6 runs (spin-polarised): from 16 s (36 atoms, 9 k-points, light settings) to 59 s (36 atoms, 6 k-points, light settings) on 16 vCPUs, summing to 3.6 min.", "r²SCAN+rVV10 single point, 3 runs (18 atoms, spin-polarised, light settings): from 66 s (12 k-points) to 1.9 min (18 k-points) on 4 vCPUs (Intel Xeon), summing to 4.3 min.", "r²SCAN+rVV10 relaxation, 3 runs (18 atoms, spin-polarised): from 1.9 min (75 k-points, 2 steps) to 4.6 min (32 k-points, 12 steps) on 16 vCPUs (Intel Xeon), summing to 8.8 min.", "r²SCAN+rVV10 single point with band energies, 3 runs (18 atoms, spin-polarised): from 18 s (12 k-points, bands at 11 k-points) to 41 s (75 k-points, bands at 30 k-points) on 16 vCPUs, summing to 93 s.", "r²SCAN+rVV10+SOC single point with band energies, 2 runs (18 atoms, 12 k-points): 76 s (bands at 11 k-points) and 5.2 min (with a search for the band edges over many further k-points) on 16 vCPUs (AMD EPYC).", "Together these used 5.8 vCPU-hours."]}}